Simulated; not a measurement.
{"material": "amorphous SiO₂/largely crystalline HfO₂ with an oxide layer of 75% Ta and 25% Li", "family": "dipole layers between amorphous silica and largely crystalline hafnia", "design": {"dopant": "Li", "codopant": "Ta", "share": 75}, "added_cations_1e14_per_cm2": {"Li": 1.81, "Ta": 5.44}, "method": "Learned potentials made this structure. NEP89 quenched the two films, and PET-MAD relaxed them, and then, with every mass set to 25 u, melted the middle of the stack at 5000 K, held it at 3200 K for 4.5 ps, cooled it to 1400 K in 9 ps and then to 100 K, and relaxed it. r²SCAN at 500 eV (PAW, Γ point, dipole correction) then relaxed it for up to 12 steps, towards 0.12 eV/Å. Atoms tagged 0 stayed where the potentials put them, and those tagged 2 moved as one body. The undoped stacks' and crystalline oxides' values were calculated beforehand in the DFT code, with the same PAW files. A threshold shift is the vacuum step of a blank, which is the same stack with a layer of HfO₂, less this stack's.", "check_against_measurements": "This method missed its check: for six elements, differences between mean shifts were 0.32 V off, where 0.25 was allowed and predicting no change gives 0.44. That supports a large change's direction, and not its size. The other quantities are unchecked. No measured shift was compared for Li.", "limits": "There is no silicon channel, gate metal or fixed charge, and the layer was put at the interface by hand. The potentials have no explicit long-range electrostatics. PET-MAD's energies favour large dipoles more than r²SCAN's do, so it probably exaggerates differences between layers. The slab's free faces can set its gap. The melt's height is fixed by an assumed volume for each oxide, which the added thickness mostly repeats.", "note": "This is one small glass. Its step scatters from glass to glass by 0.6 to 1.2 V, depending on the layer, so only the mean of many is a prediction. A state's shares are as the DFT code divides it among the atoms, and another division would give other shares.", "zero_of_the_shifts": "The blank only adds HfO₂ to HfO₂, which should shift nothing, yet its vacuum step lies 0.26 ± 0.05 V from that of the stack with no layer, for an unknown cause. So the zero of these shifts is unsure by about that much, and those from the blank were mostly more negative than the measured ones.", "threshold_shift_of_all_cells_V": {"mean": -0.517, "standard_error": 0.08, "cells": 126, "mean_from_the_stack_with_no_layer": -0.257}, "r2SCAN": {"vacuum_step_hafnia_less_silica_eV": -1.047, "slab_gap_eV": 3.59, "highest_filled_state_shares": {"Si": 0.0, "O": 0.95, "Hf": 0.04, "Li": 0.0, "Ta": 0.01}, "lowest_empty_state_shares": {"Si": 0.0, "O": 0.35, "Hf": 0.04, "Li": 0.0, "Ta": 0.6}, "threshold_shift_V": -0.426, "largest_force_left_eV_per_angstrom": 0.066, "dopants": {"Li": {"effective_coordination_number": 2.64, "oxygen_bond_angstrom": 1.926, "share_of_its_oxygens_on_Si": 0.8, "share_of_its_oxygens_on_Hf": 0.0}, "Ta": {"effective_coordination_number": 4.48, "oxygen_bond_angstrom": 1.911, "share_of_its_oxygens_on_Si": 0.25, "share_of_its_oxygens_on_Hf": 0.5}}, "Si_O_Si_bridges": 44, "oxygens_on_one_Si": 8, "O_O_bonds": 0}, "structure_from_the_learned_potentials": {"cell_angstrom": [10.5, 10.5, 29.0], "elements": "Si Si O O O O O Si O O Si O O O Si O O O Si O O Si Si O O O O Si O O O O Si O Si O Si O Si O O O O O Si O Si Si Si O O Si Si O O O O O O Si O O O O O Si O Si Si O Si O O O O Hf O Hf Hf Hf O O O O O O Hf Hf Hf O O O Hf Hf Hf O O O O O Hf O O O O Hf Hf O O Hf O Hf O O O Hf Hf O O O Hf Hf O O Hf O Hf Hf O Hf O Hf O O O O O O O O O O O O O O O O O O Li Ta Ta Li O O Ta O O O O O O Ta O Ta O Ta", "tags": "000111010100000011001001000110110001111011011111100000000101101100010110222122122112112112122112112122221111222212121212121111222122111111112222111111111111111111111111", "positions_angstrom": [[7.484, 8.54, 6.114], [7.099, 0.85, 6.103], [1.597, 6.34, 5.772], [5.23, 10.442, 11.831], [0.907, 7.839, 14.346], [8.446, 8.875, 11.151], [4.735, 9.194, 8.781], [1.88, 8.71, 11.521], [6.748, 2.186, 5.236], [10.196, 0.657, 11.022], [2.865, 2.581, 6.239], [6.34, 3.605, 7.347], [8.898, 7.745, 6.161], [1.711, 3.65, 5.802], [1.023, 4.974, 6.413], [5.766, 0.5, 7.002], [2.982, 4.902, 12.67], [8.407, 5.624, 11.938], [5.43, 6.338, 5.878], [4.28, 2.982, 5.599], [6.082, 2.421, 10.965], [6.027, 9.98, 8.253], [9.657, 0.68, 7.933], [9.802, 3.169, 11.29], [5.428, 6.012, 7.493], [2.886, 7.628, 7.729], [1.308, 4.886, 8.015], [4.386, 4.464, 13.386], [1.808, 6.016, 10.232], [9.919, 5.189, 6.222], [6.533, 0.288, 9.549], [0.46, 5.343, 12.327], [6.574, 5.019, 8.13], [10.076, 2.051, 8.727], [5.82, 3.424, 5.806], [1.672, 2.41, 10.189], [5.475, 0.946, 10.637], [4.324, 2.88, 13.843], [1.942, 5.849, 11.888], [6.456, 7.503, 5.448], [4.038, 1.208, 9.862], [9.872, 5.23, 9.88], [7.07, 8.876, 7.662], [2.373, 7.363, 12.249], [5.478, 3.904, 10.717], [6.428, 4.758, 9.706], [9.726, 4.798, 11.425], [4.502, 2.333, 15.4], [9.712, 9.679, 10.508], [3.097, 2.569, 7.838], [2.08, 8.963, 5.642], [1.762, 10.338, 6.473], [2.645, 7.499, 6.124], [8.332, 1.097, 7.122], [2.472, 10.2, 7.917], [7.482, 9.965, 5.302], [10.321, 6.966, 8.172], [2.858, 8.883, 10.241], [4.007, 6.961, 5.435], [0.635, 5.857, 9.108], [1.889, 9.871, 12.657], [2.395, 1.121, 5.718], [9.454, 9.921, 8.935], [3.982, 3.773, 10.057], [0.201, 0.15, 6.802], [9.241, 6.435, 7.051], [7.943, 5.784, 7.742], [0.068, 2.1, 10.314], [3.154, 8.936, 8.65], [0.398, 8.622, 10.863], [3.146, 2.497, 9.458], [5.884, 4.93, 5.15], [5.586, 4.168, 21.834], [5.589, 7.668, 21.827], [8.114, 0.674, 22.028], [0.366, 7.59, 19.655], [8.111, 7.673, 22.025], [4.33, 0.668, 23.411], [5.292, 0.741, 19.654], [9.58, 4.17, 23.423], [2.86, 7.665, 22.018], [10.04, 6.684, 17.859], [1.609, 5.91, 20.15], [0.339, 0.681, 21.83], [9.294, 9.653, 13.928], [1.822, 7.72, 18.235], [4.331, 4.166, 23.416], [2.857, 5.912, 18.212], [0.816, 7.408, 16.409], [5.62, 2.42, 23.791], [9.654, 9.209, 19.306], [0.336, 4.168, 21.84], [9.58, 7.671, 23.412], [8.241, 5.808, 18.511], [0.292, 4.312, 19.77], [3.18, 2.414, 23.846], [1.487, 9.463, 20.238], [4.146, 4.189, 17.954], [0.372, 9.423, 23.774], [5.454, 4.631, 12.162], [1.748, 9.419, 22.307], [0.338, 7.667, 21.829], [2.864, 0.671, 22.02], [3.181, 9.416, 23.832], [9.15, 3.868, 18.713], [0.321, 0.514, 19.743], [7.783, 2.464, 18.11], [4.095, 2.457, 19.841], [8.43, 5.926, 23.844], [9.583, 0.672, 23.414], [5.591, 0.678, 21.832], [1.744, 2.418, 22.32], [1.023, 1.222, 17.859], [5.619, 9.419, 23.778], [3.106, 2.534, 16.17], [6.996, 5.921, 22.316], [2.807, 2.522, 18.134], [8.111, 4.171, 22.037], [6.669, 2.388, 20.084], [3.181, 5.921, 23.842], [5.582, 7.49, 19.592], [6.998, 9.423, 22.315], [8.968, 2.251, 16.489], [4.252, 5.977, 19.924], [7.882, 9.644, 18.473], [6.756, 9.605, 20.214], [4.329, 7.666, 23.406], [1.744, 5.915, 22.319], [8.433, 9.422, 23.843], [5.296, 4.179, 19.756], [0.37, 5.923, 23.79], [6.996, 2.422, 22.322], [7.363, 7.679, 18.528], [8.985, 1.049, 18.986], [6.469, 9.029, 16.287], [2.161, 6.022, 16.351], [6.811, 5.81, 20.164], [3.462, 8.922, 16.038], [9.534, 5.991, 20.124], [1.228, 2.382, 20.158], [8.432, 2.421, 23.85], [5.62, 5.92, 23.783], [0.372, 2.418, 23.793], [2.86, 4.167, 22.034], [7.312, 5.744, 16.458], [4.861, 0.737, 15.311], [6.664, 4.236, 18.219], [4.879, 6.559, 17.568], [3.921, 0.762, 18.007], [6.552, 0.744, 18.036], [4.86, 8.8, 10.95], [8.06, 8.75, 15.185], [7.569, 7.375, 11.926], [4.53, 0.387, 13.428], [5.75, 3.128, 16.087], [8.779, 10.097, 16.582], [0.668, 9.631, 14.191], [1.61, 4.201, 18.268], [7.161, 7.924, 13.659], [9.182, 7.487, 15.678], [0.529, 1.122, 14.784], [6.027, 7.359, 11.101], [0.729, 9.549, 16.148], [10.274, 0.911, 16.439], [4.864, 5.294, 14.708], [5.62, 5.101, 16.506], [4.845, 9.152, 18.698], [4.719, 9.855, 16.794]]}, "structure_after_r2SCAN": {"cell_angstrom": [10.5, 10.5, 29.0], "elements": "Si Si O O O O O Si O O Si O O O Si O O O Si O O Si Si O O O O Si O O O O Si O Si O Si O Si O O O O O Si O Si Si Si O O Si Si O O O O O O Si O O O O O Si O Si Si O Si O O O O Hf O Hf Hf Hf O O O O O O Hf Hf Hf O O O Hf Hf Hf O O O O O Hf O O O O Hf Hf O O Hf O Hf O O O Hf Hf O O O Hf Hf O O Hf O Hf Hf O Hf O Hf O O O O O O O O O O O O O O O O O O Li Ta Ta Li O O Ta O O O O O O Ta O Ta O Ta", "tags": "000111010100000011001001000110110001111011011111100000000101101100010110222122122112112112122112112122221111222212121212121111222122111111112222111111111111111111111111", "positions_angstrom": [[7.484, 8.54, 6.114], [7.099, 0.85, 6.103], [1.597, 6.34, 5.772], [5.172, 10.445, 11.837], [0.598, 8.055, 14.125], [8.38, 8.877, 11.078], [4.735, 9.194, 8.781], [1.851, 8.798, 11.534], [6.748, 2.186, 5.236], [10.126, 0.682, 11.028], [2.865, 2.581, 6.239], [6.34, 3.605, 7.347], [8.898, 7.745, 6.161], [1.711, 3.65, 5.802], [1.023, 4.974, 6.413], [5.766, 0.5, 7.002], [2.872, 4.945, 12.517], [8.317, 5.622, 11.851], [5.43, 6.338, 5.878], [4.28, 2.982, 5.599], [6.039, 2.428, 10.979], [6.027, 9.98, 8.253], [9.657, 0.68, 7.933], [9.784, 3.19, 11.294], [5.428, 6.012, 7.493], [2.886, 7.628, 7.729], [1.308, 4.886, 8.015], [4.255, 4.54, 13.248], [1.753, 6.124, 10.204], [9.919, 5.189, 6.222], [6.51, 0.302, 9.553], [0.361, 5.446, 12.276], [6.574, 5.019, 8.13], [10.076, 2.051, 8.727], [5.82, 3.424, 5.806], [1.653, 2.412, 10.193], [5.443, 0.949, 10.647], [4.158, 2.966, 13.676], [1.838, 5.956, 11.847], [6.456, 7.503, 5.448], [4.006, 1.208, 9.871], [9.857, 5.187, 9.83], [7.07, 8.876, 7.662], [2.313, 7.442, 12.267], [5.452, 3.908, 10.688], [6.437, 4.733, 9.695], [9.657, 4.82, 11.387], [4.264, 2.452, 15.24], [9.654, 9.7, 10.504], [3.097, 2.569, 7.838], [2.08, 8.963, 5.642], [1.762, 10.338, 6.473], [2.645, 7.499, 6.124], [8.332, 1.097, 7.122], [2.472, 10.2, 7.917], [7.482, 9.965, 5.302], [10.321, 6.966, 8.172], [2.821, 8.911, 10.235], [4.007, 6.961, 5.435], [0.612, 5.854, 9.091], [1.886, 10.007, 12.623], [2.395, 1.121, 5.718], [9.458, 9.919, 8.922], [3.965, 3.781, 10.016], [0.201, 0.15, 6.802], [9.241, 6.435, 7.051], [7.943, 5.784, 7.742], [0.045, 2.119, 10.318], [3.154, 8.936, 8.65], [0.357, 8.69, 10.916], [3.124, 2.497, 9.456], [5.884, 4.93, 5.15], [5.262, 4.362, 21.61], [5.264, 7.863, 21.603], [7.789, 0.869, 21.804], [0.077, 7.793, 19.433], [7.786, 7.867, 21.801], [4.005, 0.862, 23.187], [4.989, 0.922, 19.434], [9.255, 4.365, 23.199], [2.535, 7.859, 21.794], [9.773, 6.857, 17.65], [1.303, 6.102, 19.923], [0.014, 0.875, 21.606], [9.032, 9.828, 13.71], [1.542, 7.911, 18.01], [4.006, 4.36, 23.193], [2.55, 6.089, 17.995], [0.546, 7.606, 16.189], [5.295, 2.614, 23.567], [9.367, 9.4, 19.044], [0.011, 4.363, 21.616], [9.255, 7.866, 23.188], [7.958, 6.004, 18.314], [-0.011, 4.501, 19.543], [2.856, 2.608, 23.622], [1.173, 9.661, 20.01], [3.855, 4.373, 17.742], [0.047, 9.617, 23.55], [5.391, 4.702, 12.093], [1.423, 9.613, 22.083], [0.013, 7.861, 21.606], [2.539, 0.866, 21.797], [2.856, 9.61, 23.608], [8.83, 4.052, 18.525], [0.002, 0.71, 19.521], [7.453, 2.656, 17.896], [3.783, 2.643, 19.626], [8.105, 6.12, 23.621], [9.258, 0.866, 23.191], [5.266, 0.873, 21.608], [1.419, 2.613, 22.096], [0.713, 1.428, 17.638], [5.295, 9.614, 23.555], [2.845, 2.714, 15.955], [6.671, 6.115, 22.092], [2.519, 2.692, 17.913], [7.787, 4.366, 21.813], [6.355, 2.575, 19.862], [2.857, 6.115, 23.619], [5.287, 7.672, 19.389], [6.674, 9.617, 22.091], [8.66, 2.487, 16.285], [3.94, 6.169, 19.705], [7.584, 9.83, 18.244], [6.453, 9.803, 19.986], [4.004, 7.86, 23.182], [1.419, 6.11, 22.095], [8.108, 9.616, 23.619], [4.975, 4.363, 19.553], [0.046, 6.117, 23.567], [6.671, 2.616, 22.098], [7.066, 7.868, 18.323], [8.671, 1.232, 18.759], [6.187, 9.212, 16.076], [1.85, 6.195, 16.129], [6.499, 6.001, 19.953], [3.148, 9.039, 15.829], [9.235, 6.197, 19.913], [0.913, 2.575, 19.943], [8.107, 2.615, 23.626], [5.295, 6.114, 23.559], [0.047, 2.612, 23.57], [2.536, 4.362, 21.81], [7.06, 5.9, 16.273], [4.537, 0.849, 15.133], [6.36, 4.432, 18.039], [4.601, 6.731, 17.35], [3.628, 0.929, 17.79], [6.251, 0.919, 17.817], [4.812, 8.803, 10.959], [7.783, 8.944, 14.95], [7.465, 7.371, 11.799], [4.092, 0.379, 13.272], [5.502, 3.238, 15.961], [8.485, 10.315, 16.349], [0.419, 9.861, 14.001], [1.325, 4.376, 18.058], [6.948, 7.976, 13.477], [8.893, 7.705, 15.498], [0.19, 1.34, 14.558], [5.975, 7.356, 10.885], [0.465, 9.776, 15.926], [9.945, 1.142, 16.223], [4.643, 5.415, 14.552], [5.364, 5.258, 16.35], [4.523, 9.317, 18.5], [4.407, 9.971, 16.594]]}, "run_times": ["melt and quench of 2 cells with the learned potential PET-MAD, 64 runs (168 atoms): 2,199 to 11,601 s each on 4 vCPUs (AMD EPYC, Intel Xeon).", "r²SCAN relaxation, 127 runs (168 atoms): 124 to 690 s each on 16 vCPUs (AMD EPYC, Intel Xeon).", "HSE06 single point, 4 runs (168 atoms): 436 to 1,161 s each on 16 vCPUs (AMD EPYC, Intel Xeon)."]}